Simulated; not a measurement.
{"formula": "BaCuF5", "space_group": "Immm", "property": "orbital make-up of the electronic states", "method": {"name": "r²SCAN, with Löwdin's projections of the states", "program": "our DFT code", "known_error": "In our tests on 61 crystals, our DFT code and VASP agreed within 0.05 eV on a centre and 1 point on a share nine times in ten, but another choice of orbitals often changes a share by 10 to 60% of itself, and typically moves a centre by 0.1 eV, or by 0.3 for an early metal's d and 0.7 for a metal's p."}, "notes": ["Our DFT code projects the states on free atoms' orbitals, made orthogonal by Löwdin's method, and our own script averages over energy, so counts and shares are approximate.", "A shell's centre is the mean energy of the middle 80% of its filled states, over all its element's atoms, and its marks are the means around their 10% and 90% points. Its count includes its share of the bonds, so a formally empty shell has one too.", "What a shell has below the lowest energy that is counted, as in the 2s bands of N, O and F, is left out, so its count can be short.", "Energies are from the valence-band top, and states are counted down to −12 eV, or −17 for Ba 5p. A shell may have gaps between its marks, so its centre is a mean and needn't be a level. Weight in a distant band can pull a mark far out, and the centre too.", "The shares of the highest filled and the lowest empty state are means over any states that are degenerate with them. Those within 0.3 eV can differ, since a flatter band nearby can outweigh that state.", "The rest of the states lies in shells that aren't named, such as most elements' outer s, or in no orbital, as between the atoms. Most metals' empty p shells aren't projected on, so their neighbours' counts and shares take in part of that weight.", "The empty d shell of Ba is projected on for the shares, and not for the counts.", "The d shell of Ba is wide enough to take in part of the neighbours' states, so its weight in the filled states can be too high.", "These states are calculated without spin–orbit coupling, which would split Ba 5p."], "caution": "The crystal's structure or ground state is in some doubt; see the notes after the results.", "structure": {"cell": {"a": 4.66, "b": 5.325, "c": 7.737}, "sites": [["Ba", "2a", 0, 0, 0], ["Cu", "2c", 0.5, 0.5, 0], ["F", "2d", 0.5, 0, 0.5], ["F", "8l", 0, 0.2389, 0.3419]], "relaxed_in": "r²SCAN", "starting_structure": "a calculated one from the Alexandria database"}, "values": {"filled_shells": {"Ba 5p": {"electrons_per_atom": 6.0, "centre_eV": -10.16, "lower_mark_eV": -10.3, "upper_mark_eV": -9.2}, "Cu 3d": {"electrons_per_atom": 8.8, "centre_eV": -3.35, "lower_mark_eV": -6.0, "upper_mark_eV": -1.2}, "F 2p": {"electrons_per_atom": 5.7, "centre_eV": -3.29, "lower_mark_eV": -5.6, "upper_mark_eV": -1.4}}, "shares_within_0.3_eV_of_the_valence_band_top_percent": {"F 2p": 55, "Cu 3d": 43, "the rest": 2}, "shares_within_0.3_eV_of_the_conduction_band_bottom_percent": {"F 2p": 50, "Cu 3d": 47, "the rest": 3}, "shares_of_the_highest_filled_state_percent": {"F 2p": 55, "Cu 3d": 43, "the rest": 1}, "shares_of_the_lowest_empty_state_percent": {"Cu 3d": 50, "F 2p": 47, "the rest": 3}}, "ground_state": {"method": "r²SCAN", "program": "our DFT code", "energy_above_hull_meV_per_atom": 73, "magnetic_order": "none"}, "notes_on_the_results": {"notes": ["The highest energy at which Ba 5p holds most of the states is −9.78 eV, and the next band begins 3.40 eV above that.", "The remaining notes are on the crystal's structure and ground state.", "Another structure of this formula, one built by analogy with a form of CuMgF₅, in space group P-1, lies 49 meV per atom below the crystal.", "In r²SCAN, a gap as narrow as this crystal's is often half the real one, or less."]}, "run_times": {"this_property": ["Our DFT code, r²SCAN single point with density of states, 2 runs (7 atoms, 8×8×8 k-mesh, 16×16×16 k-mesh for the density of states): 8 to 14 s each on 16 vCPUs (AMD EPYC).", "Of these, the runs added for the analysis of the shells (methods run: r²SCAN) used 3.7 vCPU-minutes.", "Of these, the runs added for the analysis of the band edges (methods run: r²SCAN) used 2.1 vCPU-minutes.", "A calculation may also rest on runs that weren't added for it."]}}